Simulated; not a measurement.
{"formula": "MoOF", "space_group": "P3m1", "property": "electronic permittivity and Born charges", "method": {"name": "HSE06 perturbation theory, with the ions held, on the structure from r²SCAN+U+rVV10 (U = 2.7 eV on Mo), in its magnetic order", "program": "our DFT code", "known_error": "In our tests of HSE06 on 15 magnetic insulators, beside four in which it gave no value or didn't finish, the electronic permittivity was typically 6% from the measured one, and no crystal's mean error was much over 10%, except in two compounds of Eu, whose values were 20 and 51% too high, but no tested crystal was made of layers or chains or had a moment on a 4d or 5d metal."}, "notes": ["The indices and the reflectance, at normal incidence, hold well below the gap and above the vibrations, and the polarisability is by Clausius and Mossotti's relation. A single permittivity is a mean over directions, and the single index and the reflectance follow from the mean electronic permittivity. The principal indices are listed lowest first, and the birefringence is their spread.", "Tensors have x along a and y in the plane of a and b, and a Born tensor is that of the atom at its site's listed position, with a row for each direction of the field.", "The structure's stability wasn't tested in HSE06.", "The remaining notes are on the crystal's structure and ground state.", "In r²SCAN+U, our DFT code puts Mo₂O₃, of which our lists have no measured sample, 0.2 eV per Mo below a mixture of Mo and MoO₂, with the metal at its fitted energy. VASP, whose U acts on other orbitals, puts it 0.1 eV above. So the energy of a reaction in which trivalent Mo changes its valence is unsure by a few tenths of an eV per Mo, which can bear on the energy above the hull.", "r²SCAN+U+rVV10 can choose the wrong magnetic order, or give one to a crystal that really has none."], "caution": "The crystal's structure or ground state is in some doubt; see the notes after the results.", "structure": {"cell": {"a": 3.326, "c": 3.976}, "sites": [["Mo", "1a", 0, 0, 0], ["O", "1b", "1/3", "2/3", 0.1972], ["F", "1c", "2/3", "1/3", 0.7397]], "relaxed_in": "r²SCAN+U+rVV10 (U = 2.7 eV on Mo)", "starting_structure": "a calculated one from the Alexandria database"}, "values": {"electronic_permittivity": 4.24, "refractive_index": 2.06, "principal_refractive_indices": [1.811, 2.173, 2.173], "birefringence": 0.363, "reflectance_below_the_gap": 0.12, "electronic_polarisability_Å3_per_formula_unit": 4.72, "electronic_permittivity_tensor": [[4.72, 0, 0], [0, 4.72, 0], [0, 0, 3.28]], "born_charges_e": [{"site": "Mo", "mean": 3.39, "tensor": [[4.21, 0, 0], [0, 4.21, 0], [0, 0, 1.76]]}, {"site": "O", "mean": -2.02, "tensor": [[-2.54, 0, 0], [0, -2.54, 0], [0, 0, -0.99]]}, {"site": "F", "mean": -1.37, "tensor": [[-1.67, 0, 0], [0, -1.67, 0], [0, 0, -0.77]]}]}, "ground_state": {"method": "r²SCAN+U+rVV10", "program": "our DFT code", "energy_above_hull_meV_per_atom": 191, "magnetic_order": "antiferromagnetic"}, "notes_on_the_results": {"notes": ["The remaining notes are on the crystal's structure and ground state.", "Another structure of this formula, one built by analogy with a form of CrOF, in space group P2_1/c, lies 119 meV per atom below the crystal.", "A U works against bonds between atoms of Mo or W, and favours moments in their place. In this crystal, atoms of Mo or W have moments, and their polyhedra share edges or faces. Not all such neighbours really bond. But if these do, their moments, their couplings and the gap may be false, and a form with shorter bonds may be more stable. An oxide may also seem much more stable than it is: of 36 with such moments, the U lowered the energy above the hull in 28, and by over 100 meV per atom in 11.", "The gap in r²SCAN+U+rVV10 may be too narrow, but a U on Mo or W can also open a gap in a crystal that is really a metal."]}, "run_times": {"this_property": ["Our DFT code, HSE06 single point (6 atoms, 50 k-points, spin-polarised): 7 s on 16 vCPUs (Intel Xeon).", "Our DFT code, HSE06 DFPT permittivity and Born charges with their ground state (6 atoms, 50 k-points, further k-points of its own for the field's response, spin-polarised): 87 s on 16 vCPUs (Intel Xeon).", "Together these used 25 vCPU-minutes."]}}